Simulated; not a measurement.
{"material": "amorphous SiO₂/largely crystalline HfO₂ with an oxide layer of 50% Pa and 50% Ta, at 3.6×10¹⁴ cations/cm²", "family": "thinner and thicker dipole layers between amorphous silica and largely crystalline hafnia", "design": {"dopant": "Ta", "codopant": "Pa", "share": 50, "cations": 4}, "added_cations_1e14_per_cm2": {"Pa": 1.81, "Ta": 1.81}, "method": "Learned potentials made this structure. NEP89 quenched the two films, and PET-MAD relaxed them, and then, with every mass set to 25 u, melted the middle of the stack at 5000 K, held it at 3200 K for 4.5 ps, cooled it to 1400 K in 9 ps and then to 100 K, and relaxed it. r²SCAN at 500 eV (PAW, Γ point, dipole correction) then relaxed it for up to 12 steps, towards 0.12 eV/Å. Atoms tagged 0 stayed where the potentials put them, and those tagged 2 moved as one body. The undoped stacks' and crystalline oxides' values were calculated beforehand in the DFT code, with the same PAW files. A threshold shift is the vacuum step of a blank, which is the same stack with a layer of HfO₂, less this stack's. The blank's layer has as many cations as this one. What HSE06 adds to the blank is taken from a blank with eight. No cell was tested for whether bonds still join the silica to the hafnia.", "check_against_measurements": "At this dose the method failed its check. With La, Al and Y, mean shifts from the blank were 0.165 V off, where predicting no shift gives 0.166, though the three came out in the measured order. From the stack with no layer, which wasn't the check's zero, they were 0.05 V off. The measured values were interpolated or scaled from other doses, and the other elements and quantities are unchecked at this one. No measured shift was compared for Pa. Measured with Ta alone, in other stacks: about +0.1 V from a cap of unknown dose (Sato et al., VLSI Symposium 2008).", "limits": "There is no silicon channel, gate metal or fixed charge, and the layer was put at the interface by hand. The potentials have no explicit long-range electrostatics. PET-MAD's energies favour large dipoles more than r²SCAN's do, so it probably exaggerates differences between layers. The slab's free faces can set its gap. The melt's height is fixed by an assumed volume for each oxide, which the added thickness mostly repeats.", "note": "This is one small glass. Its step scatters from glass to glass by 0.6 to 1.2 V, depending on the layer, so only the mean of many is a prediction. A state's shares are as the DFT code divides it among the atoms, and another division would give other shares.", "zero_of_the_shifts": "The blank only adds HfO₂ to HfO₂, which should shift nothing, yet its vacuum step lies 0.21 ± 0.05 V from that of the stack with no layer, for an unknown cause. So the zero of these shifts is unsure by about that much, and those from the blank were mostly more negative than the measured ones.", "threshold_shift_of_all_cells_V": {"mean": -0.216, "standard_error": 0.064, "cells": 125, "mean_from_the_stack_with_no_layer": -0.003}, "r2SCAN": {"vacuum_step_hafnia_less_silica_eV": -1.074, "slab_gap_eV": 2.882, "highest_filled_state_shares": {"O": 0.95, "Si": 0.0, "Hf": 0.05, "Ta": 0.0, "Pa": 0.0}, "lowest_empty_state_shares": {"O": 0.1, "Si": 0.0, "Hf": 0.01, "Ta": 0.0, "Pa": 0.88}, "threshold_shift_V": -0.176, "largest_force_left_eV_per_angstrom": 0.82, "dopants": {"Pa": {"effective_coordination_number": 4.32, "oxygen_bond_angstrom": 2.108, "share_of_its_oxygens_on_Si": 0.2, "share_of_its_oxygens_on_Hf": 0.9}, "Ta": {"effective_coordination_number": 4.89, "oxygen_bond_angstrom": 1.923, "share_of_its_oxygens_on_Si": 0.4, "share_of_its_oxygens_on_Hf": 0.6}}, "Si_O_Si_bridges": 41, "oxygens_on_one_Si": 14, "O_O_bonds": 0}, "structure_from_the_learned_potentials": {"cell_angstrom": [10.5, 10.5, 28.0], "elements": "O O Si O O O O O O Si Si Si Si O O Si O Si O O O Si Si O O Si O O Si O O O O Si O Si Si O O Si O O O O O O O O Si O O O Si O O O O Si Si Si Si O Si Si O O O O O Si O O Hf O O Hf O Hf Hf O O O Hf Hf O O Hf O Hf O Hf O O O Hf O Hf O O O O O Hf O O O O O O O O O O O O O O O O Hf O O Hf Hf O O O Hf O O Hf Hf O O O Hf O O Hf Hf O Hf Hf Hf Ta O O O O Pa O Pa O Ta O O O O", "tags": "11001001010010001110111011101010100111100110100101100101011000010011101021212121212121112222221211111221222211121111211111121122221122221221212211111111111111", "positions_angstrom": [[8.355, 9.868, 11.876], [4.456, 8.318, 9.837], [0.344, 5.976, 6.098], [9.718, 9.804, 5.287], [3.294, 3.9, 10.037], [4.152, 6.838, 7.785], [7.251, 0.693, 5.171], [8.573, 3.269, 13.576], [0.529, 8.757, 7.406], [4.519, 9.719, 12.743], [0.458, 9.596, 8.778], [3.5, 6.407, 6.358], [7.347, 4.034, 12.734], [6.832, 5.11, 6.648], [0.654, 3.058, 7.83], [5.507, 4.121, 6.517], [7.113, 10.073, 9.645], [8.26, 9.212, 10.431], [7.852, 5.588, 9.029], [6.113, 8.684, 7.791], [3.032, 1.984, 8.281], [4.149, 2.908, 9.079], [7.441, 6.105, 10.491], [4.323, 5.068, 5.902], [0.655, 10.22, 12.216], [1.662, 9.251, 11.415], [8.298, 0.153, 17.183], [5.189, 3.599, 8.025], [1.451, 1.967, 8.676], [5.562, 2.706, 5.645], [7.96, 5.041, 11.61], [8.28, 10.356, 7.375], [5.343, 0.572, 12.456], [6.818, 10.139, 8.058], [4.544, 0.043, 5.255], [0.856, 2.183, 15.861], [2.122, 6.558, 12.523], [5.559, 8.516, 12.224], [9.618, 9.254, 9.584], [5.759, 1.071, 5.808], [3.595, 9.379, 7.405], [3.638, 6.811, 11.99], [4.139, 9.43, 14.276], [9.48, 6.137, 7.028], [1.261, 7.745, 11.84], [8.721, 3.647, 7.379], [3.735, 7.748, 5.396], [1.669, 9.302, 9.807], [0.486, 8.895, 5.771], [1.288, 2.262, 10.25], [5.832, 6.231, 10.709], [1.92, 6.02, 6.576], [4.563, 8.34, 8.209], [0.763, 2.58, 12.691], [1.916, 9.595, 5.327], [4.978, 1.927, 10.112], [0.292, 7.362, 5.202], [4.856, 7.433, 11.146], [5.127, 2.014, 11.726], [8.717, 0.44, 5.903], [3.476, 9.358, 5.777], [0.119, 4.393, 5.62], [10.071, 3.192, 6.614], [8.554, 3.405, 15.235], [9.642, 1.796, 5.902], [0.574, 0.648, 8.402], [3.153, 9.68, 11.89], [1.536, 1.885, 17.313], [6.447, 2.884, 12.036], [8.234, 5.179, 7.516], [7.962, 7.624, 10.685], [5.866, 0.78, 7.404], [6.731, 6.076, 21.302], [1.46, 3.555, 15.289], [4.982, 7.19, 21.011], [5.274, 4.171, 15.334], [6.73, 4.703, 22.774], [4.87, 4.89, 18.62], [1.483, 3.412, 22.402], [2.848, 8.727, 18.926], [3.233, 4.704, 22.773], [6.718, 0.59, 19.266], [8.482, 8.663, 22.398], [4.851, 9.711, 18.673], [1.484, 9.918, 20.815], [1.068, 0.866, 14.863], [6.981, 1.584, 17.553], [8.244, 3.162, 18.281], [3.231, 6.076, 21.3], [3.231, 9.953, 22.774], [10.232, 0.83, 21.298], [10.232, 4.706, 22.775], [3.232, 2.262, 22.829], [6.732, 7.512, 22.827], [1.644, 7.126, 18.447], [1.483, 4.667, 20.818], [9.702, 6.889, 15.642], [10.317, 6.056, 19.203], [5.809, 5.674, 16.782], [3.719, 2.6, 12.345], [6.488, 4.77, 13.855], [8.48, 4.668, 20.819], [8.482, 3.412, 22.402], [3.232, 5.975, 19.166], [10.232, 2.264, 22.826], [3.231, 7.512, 22.825], [4.982, 1.941, 21.012], [10.232, 7.515, 22.826], [10.178, 0.548, 19.203], [6.792, 8.291, 15.283], [4.777, 8.35, 17.145], [8.48, 9.917, 20.814], [6.707, 5.783, 19.124], [0.571, 5.919, 16.811], [2.614, 7.217, 16.624], [3.348, 0.796, 19.128], [8.481, 7.192, 21.01], [2.605, 10.23, 16.811], [0.211, 8.684, 18.422], [7.848, 8.976, 13.63], [0.331, 8.566, 15.67], [6.796, 8.63, 18.544], [10.245, 0.974, 13.367], [6.731, 0.827, 21.301], [5.209, 0.566, 17.194], [3.52, 4.283, 17.089], [10.231, 9.956, 22.768], [1.483, 8.663, 22.398], [4.981, 9.914, 20.817], [1.483, 1.944, 21.011], [8.777, 9.579, 18.701], [1.524, 10.352, 18.637], [4.983, 4.665, 20.816], [6.733, 2.262, 22.828], [6.732, 9.954, 22.773], [4.982, 8.66, 22.4], [9.723, 2.375, 15.726], [8.482, 1.943, 21.01], [3.231, 0.827, 21.302], [2.314, 5.28, 15.707], [1.481, 7.192, 21.009], [3.712, 2.015, 17.211], [10.231, 6.078, 21.302], [4.983, 3.411, 22.4], [2.119, 3.315, 11.602], [3.837, 5.125, 14.484], [8.756, 0.008, 14.312], [5.32, 2.983, 18.191], [8.471, 7.19, 17.206], [8.696, 5.057, 18.362], [9.016, 7.466, 13.866], [2.291, 8.925, 15.282], [1.663, 5.101, 12.015], [6.413, 7.557, 16.922], [4.379, 2.403, 15.438], [1.815, 6.736, 14.125], [7.124, 2.887, 15.818], [8.834, 4.906, 15.799]]}, "structure_after_r2SCAN": {"cell_angstrom": [10.5, 10.5, 28.0], "elements": "O O Si O O O O O O Si Si Si Si O O Si O Si O O O Si Si O O Si O O Si O O O O Si O Si Si O O Si O O O O O O O O Si O O O Si O O O O Si Si Si Si O Si Si O O O O O Si O O Hf O O Hf O Hf Hf O O O Hf Hf O O Hf O Hf O Hf O O O Hf O Hf O O O O O Hf O O O O O O O O O O O O O O O O Hf O O Hf Hf O O O Hf O O Hf Hf O O O Hf O O Hf Hf O Hf Hf Hf Ta O O O O Pa O Pa O Ta O O O O", "tags": "11001001010010001110111011101010100111100110100101100101011000010011101021212121212121112222221211111221222211121111211111121122221122221221212211111111111111", "positions_angstrom": [[8.235, 9.886, 11.923], [4.438, 8.279, 9.833], [0.344, 5.976, 6.098], [9.718, 9.804, 5.287], [3.352, 4.013, 9.943], [4.152, 6.838, 7.785], [7.251, 0.693, 5.171], [8.869, 3.323, 13.354], [0.529, 8.757, 7.406], [4.656, 9.891, 12.617], [0.458, 9.596, 8.778], [3.5, 6.407, 6.358], [7.636, 4.132, 12.583], [6.832, 5.11, 6.648], [0.654, 3.058, 7.83], [5.507, 4.121, 6.517], [7.092, 10.127, 9.646], [8.241, 9.281, 10.453], [7.781, 5.628, 8.973], [6.113, 8.684, 7.791], [3.023, 1.984, 8.33], [4.161, 2.924, 9.058], [7.496, 6.176, 10.445], [4.323, 5.068, 5.902], [0.799, 10.483, 12.268], [1.735, 9.43, 11.479], [9.332, 1.265, 17.267], [5.189, 3.599, 8.025], [1.433, 1.985, 8.723], [5.562, 2.706, 5.645], [8.216, 5.098, 11.423], [8.28, 10.356, 7.375], [5.46, 0.769, 12.41], [6.818, 10.139, 8.058], [4.544, 0.043, 5.255], [1.636, 2.694, 15.872], [2.22, 6.696, 12.642], [5.605, 8.656, 12.113], [9.616, 9.379, 9.626], [5.759, 1.071, 5.808], [3.595, 9.379, 7.405], [3.748, 6.899, 12.136], [4.359, 9.676, 14.184], [9.48, 6.137, 7.028], [1.401, 7.976, 12.1], [8.721, 3.647, 7.379], [3.735, 7.748, 5.396], [1.641, 9.321, 9.868], [0.486, 8.895, 5.771], [1.349, 2.389, 10.292], [5.906, 6.266, 10.806], [1.92, 6.02, 6.576], [4.563, 8.34, 8.209], [1.079, 2.85, 12.793], [1.916, 9.595, 5.327], [5.026, 2.02, 10.104], [0.292, 7.362, 5.202], [4.914, 7.487, 11.177], [5.256, 2.209, 11.697], [8.717, 0.44, 5.903], [3.476, 9.358, 5.777], [0.119, 4.393, 5.62], [10.071, 3.192, 6.614], [9.281, 3.85, 14.877], [9.642, 1.796, 5.902], [0.574, 0.648, 8.402], [3.256, 9.89, 11.823], [2.258, 2.48, 17.374], [6.589, 3.063, 11.982], [8.234, 5.179, 7.516], [8.009, 7.683, 10.561], [5.866, 0.78, 7.404], [7.773, 7.063, 21.495], [2.426, 3.968, 15.333], [6.024, 8.177, 21.204], [6.09, 4.971, 15.405], [7.771, 5.69, 22.968], [5.818, 5.717, 18.804], [2.525, 4.4, 22.596], [3.828, 9.695, 19.249], [4.274, 5.691, 22.966], [7.938, 1.542, 19.418], [9.524, 9.65, 22.591], [5.781, 10.534, 18.888], [2.526, 10.905, 21.009], [1.834, 1.247, 15.042], [7.887, 2.556, 17.655], [9.186, 4.138, 18.246], [4.272, 7.063, 21.493], [4.273, 10.94, 22.967], [11.274, 1.817, 21.491], [11.274, 5.693, 22.968], [4.274, 3.25, 23.022], [7.774, 8.5, 23.02], [2.693, 8.121, 18.875], [2.525, 5.654, 21.012], [10.514, 7.154, 15.269], [11.356, 7.195, 19.386], [6.598, 6.312, 16.958], [3.883, 2.887, 12.311], [6.919, 5.077, 13.661], [9.522, 5.655, 21.013], [9.524, 4.399, 22.595], [4.249, 6.907, 19.392], [11.274, 3.252, 23.02], [4.273, 8.499, 23.018], [6.024, 2.928, 21.205], [11.274, 8.503, 23.019], [11.194, 1.588, 19.428], [7.265, 8.877, 15.581], [5.722, 8.775, 17.882], [9.522, 10.904, 21.007], [7.681, 6.745, 19.197], [0.948, 5.987, 16.939], [3.034, 7.8, 16.921], [4.318, 1.725, 19.309], [9.523, 8.179, 21.204], [3.672, 10.979, 17.024], [1.246, 9.747, 18.372], [8.165, 9.453, 13.825], [0.985, 9.062, 15.384], [8.044, 9.508, 18.524], [10.79, 1.269, 13.629], [7.773, 1.814, 21.495], [6.174, 1.362, 17.442], [4.1, 4.906, 17.587], [11.273, 10.943, 22.961], [2.525, 9.65, 22.592], [6.023, 10.901, 21.01], [2.525, 2.931, 21.204], [9.681, 10.762, 18.858], [2.46, 11.317, 18.834], [6.025, 5.652, 21.01], [7.774, 3.25, 23.021], [7.774, 10.941, 22.966], [6.024, 9.647, 22.594], [10.529, 2.872, 15.389], [9.523, 2.931, 21.204], [4.273, 1.814, 21.496], [2.927, 5.734, 16.087], [2.523, 8.18, 21.203], [4.571, 2.827, 17.426], [11.273, 7.065, 21.496], [6.025, 4.399, 22.593], [2.273, 3.555, 11.528], [4.528, 6.059, 15.018], [9.148, 0.495, 14.351], [6.234, 3.815, 18.346], [9.273, 7.42, 16.968], [9.892, 5.944, 18.48], [9.406, 8.022, 13.947], [2.823, 9.674, 15.677], [1.733, 5.334, 11.904], [7.384, 8.17, 17.272], [5.22, 3.239, 15.653], [1.914, 6.66, 14.272], [7.977, 3.64, 15.844], [9.723, 5.378, 14.821]]}, "run_times": ["melt and quench of 2 cells with the learned potential PET-MAD, 64 runs (158 atoms): 1,996 to 6,061 s each on 4 vCPUs (AMD EPYC, Intel Xeon).", "r²SCAN relaxation, 128 runs (158 atoms): 222 to 3,724 s each on 16 vCPUs (AMD EPYC, Intel Xeon).", "HSE06 single point, 4 runs (158 atoms): 370 to 707 s each on 16 vCPUs (AMD EPYC, Intel Xeon)."]}